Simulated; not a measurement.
{"formula": "Hf2Mn2In", "space_group": "Cmmm", "property": "plasma frequency and Fermi velocity", "method": {"name": "r²SCAN", "program": "The DFT code and BoltzTraP2 26.3.1", "known_error": "In our tests on 28 metals, its plasma frequencies missed the measured ones by 13% in the median and were mostly too high, most of all in the magnets Fe and FeSn, at 1.7 and 2.6 times the measured."}, "notes": ["BoltzTraP2 interpolated the bands from 3410 irreducible k-points. The sums over the Fermi surface are at 300 K, without spin–orbit coupling. The plasma frequency is Drude's, unscreened. All electrons are taken to have one mean free path λ, which isn't calculated. Correlations that make electrons heavier are left out.", "These are the figures of the magnetic order that is given, and can change much with that order.", "The remaining notes are on the crystal's structure and ground state.", "r²SCAN can give a metal moments that are too large, or that the real one lacks, and can choose the wrong order.", "r²SCAN's large moments on Mn made several metals' volumes over 5% too large in our tests."], "caution": "The crystal's structure or ground state is in some doubt; see the notes after the results.", "structure": {"cell": {"a": 4.398, "b": 13.776, "c": 3.134}, "sites": [["Hf", "4i", 0, 0.1305, 0], ["Mn", "4j", 0, 0.3016, 0.5], ["In", "2c", 0.5, 0, 0.5]], "relaxed_in": "r²SCAN", "starting_structure": "a calculated one from the Alexandria database"}, "values": {"plasma_frequency_eV": 2.59, "rms_fermi_velocity_1e5_m_per_s": 2.67, "resistivity_times_mean_free_path_1e-16_ohm_m2": 20.9, "lowest_plasma_frequency_eV": 1.53, "highest_plasma_frequency_eV": 3.4, "resistivity_times_mean_free_path_along_best_axis_1e-16_ohm_m2": 12.7, "resistivity_times_mean_free_path_along_worst_axis_1e-16_ohm_m2": 53.3}, "ground_state": {"method": "r²SCAN", "program": "dft", "energy_above_hull_meV_per_atom": 133, "magnetic_order": "antiferromagnetic"}, "notes_on_the_results": {"notes": ["The plasma frequency is 3.40 eV along c, 2.47 along a and 1.53 along b, with a root mean square of 2.59. On their own k-mesh, these sums have 0.68 states per eV and atom at the Fermi level.", "The resistivity times λ is 12.7 × 10⁻¹⁶ Ω m² along c, 21.8 along a and 53.3 along b, with a harmonic mean of 20.9.", "The remaining notes are on the crystal's structure and ground state.", "The crystal's relaxation moved far from the starting structure.", "Another structure of this formula, one built by analogy with a form of Hf₂Ni₂In, in space group P4/mbm, lies 62 meV per atom below the crystal."]}, "run_times": {"this_property": ["r²SCAN single point with band energies, 14 runs (10 atoms, 468 k-points, spin-polarised): from 24 s (bands at 90 k-points) to 56 s (bands at 320 k-points) on 16 vCPUs, summing to 11 min.", "BoltzTraP2, band interpolation and Boltzmann transport, 4 runs (10 atoms): from 4 s (16 bands, 90 irreducible k-points) to 9 s (18 bands, 1,288 irreducible k-points) on 4 vCPUs (AMD EPYC), summing to 21 s.", "BoltzTraP2, band interpolation and Boltzmann transport (10 atoms, 18 bands, 3,410 irreducible k-points): 65 s on 32 vCPUs (AMD EPYC).", "Together these used 3.5 vCPU-hours."]}}